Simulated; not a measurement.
{"formula": "Ba11GaSb9", "space_group": "Iba2", "property": "Mössbauer parameters", "of": {"nucleus": "121Sb"}, "method": {"name": "r²SCAN+rVV10", "program": "dft", "known_error": "In our tests its isomer shifts missed 16 measured ones by 0.5 mm/s on average, and its quadrupole couplings missed 83 measured ones of various elements, three of them Sb's, by 10% in the median."}, "notes": ["The parameters are for atoms at rest. Velocities are for the γ ray of 37.13 keV. The coupling is eQVzz, for the ground level's tabulated quadrupole moment Q of −543 mb (Stone, IAEA, INDC(NDS)-0833, 2021). A site's number counts its element's sites in the structure's order.", "The isomer shift is against InSb, from the density at the nucleus by a straight line that is fitted to the measured shifts of 16 sites. In our tests that line put InSb itself at +0.47 mm/s, and not at zero. How well it ranks similar crystals hasn't been tested.", "Spin–orbit coupling is left out, which can move the gradients at and beside Sb. In our tests it moved some heavy elements' by next to nothing, and Bi's in Bi₂Se₃ by over half.", "Where the asymmetry is near 1, the signs and Vzz's axis say little.", "The remaining notes are on the crystal's structure and ground state.", "Without spin–orbit coupling, a narrow gap in r²SCAN+rVV10 of a compound of Sb, Te, Hg or Tl can be too wide as well as too narrow."], "values": {"sites": {"Sb1": {"isomer_shift_mm_per_s": 1.18, "quadrupole_coupling_mm_per_s": -4.32, "Vzz_1e21_V_per_m2": 9.84, "asymmetry": 0.37, "Vzz_axis": "at 82° to its shortest bond (to Ba)"}, "Sb2": {"isomer_shift_mm_per_s": 0.33, "quadrupole_coupling_mm_per_s": -15.11, "Vzz_1e21_V_per_m2": 34.5, "asymmetry": 0.56, "Vzz_axis": "towards a neighbouring Sb"}, "Sb3": {"isomer_shift_mm_per_s": 0.69, "quadrupole_coupling_mm_per_s": -10.21, "Vzz_1e21_V_per_m2": 23.3, "asymmetry": 0.31, "Vzz_axis": "towards a neighbouring Ga"}, "Sb4": {"isomer_shift_mm_per_s": 0.4, "quadrupole_coupling_mm_per_s": -14.43, "Vzz_1e21_V_per_m2": 32.9, "asymmetry": 0.24, "Vzz_axis": "towards a neighbouring Ga"}, "Sb5": {"isomer_shift_mm_per_s": 1.02, "quadrupole_coupling_mm_per_s": -3.53, "Vzz_1e21_V_per_m2": 8.05, "asymmetry": 0.91, "Vzz_axis": "at 86° to its shortest bond (to Ba)"}}, "mean_isomer_shift_mm_per_s": 0.68}, "structure": {"cell": {"a": 13.005, "b": 13.614, "c": 18.451}, "sites": [["Ba", "4a", 0, 0, 0], ["Ba", "8c", 0.0717, 0.2753, 0.0272], ["Ba", "8c", 0.0955, 0.2688, 0.3411], ["Ba", "8c", 0.1531, 0.168, 0.6841], ["Ba", "8c", 0.1858, 0.4389, 0.8169], ["Ba", "8c", 0.1845, 0.4463, 0.5586], ["Ga", "4a", 0, 0, 0.2879], ["Sb", "4b", 0, 0.5, 0.4348], ["Sb", "8c", 0.0327, 0.4001, 0.1882], ["Sb", "8c", 0.1193, 0.1062, 0.1853], ["Sb", "8c", 0.1357, 0.1292, 0.8682], ["Sb", "8c", 0.1808, 0.1796, 0.5019]], "relaxed_in": "r²SCAN+rVV10", "starting_structure": "a guess, made by putting other elements into a known structure and scaling its cell"}, "ground_state": {"method": "r²SCAN+rVV10", "program": "dft", "energy_above_hull_meV_per_atom": 7, "magnetic_order": "none"}, "notes_on_the_results": {"notes": ["By Löwdin's projections, Sb2's valence shell holds 1.57 s and 3.73 p electrons, of which the p orbital along the axis of Vzz holds 0.97 electrons, and the two across it 1.38 each on average; Sb3's valence shell holds 1.55 s and 3.83 p electrons, of which the p orbital along the axis of Vzz holds 1.10 electrons, and the two across it 1.37 each on average; Sb4's valence shell holds 1.55 s and 3.77 p electrons, of which the p orbital along the axis of Vzz holds 1.03 electrons, and the two across it 1.37 each on average. These counts move charge from anions to cations, so they compare only between sites with like neighbours, and to about 0.03 electron. In our tests such counts followed large changes of a gradient, but not always those of about 10%. In a few test crystals an s electron was worth about −19 mm/s of shift, and a p electron +1."]}, "run_times": {"this_property": ["r²SCAN+rVV10 single point with electric field gradients (42 atoms, 3×3×3 k-mesh): 2.3 min on 16 vCPUs (Intel Xeon).", "r²SCAN+rVV10 single point (42 atoms, 3×3×3 k-mesh): 2.3 min on 16 vCPUs (Intel Xeon).", "Together these used 74 vCPU-minutes."]}}